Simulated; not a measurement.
{"formula": "Ni9SnSi2", "space_group": "P4/mmm", "property": "optical response and colour of a metal", "method": {"name": "r²SCAN", "program": "dft", "known_error": "In our tests on 21 metals, its reflectance near 633 nm missed the measured one by 4 percentage points in the median, but by 19 to 28 in copper, TiN and AuAl₂, and in an earlier test by 38 in VN."}, "notes": ["The spectrum is that of independent particles, without local fields or spin–orbit coupling. The free electrons' damping isn't calculated, but taken as 0.1 eV. The transitions between bands are smeared by 0.1 eV, and their lifetimes, which would smooth peaks and dips, are left out.", "A reflectance is a flat surface's at normal incidence, and the colour is that of its mirror reflection in daylight. They and ε are means over polarisations. The film is free-standing and has that mean ε, and the sunlight is AM1.5G. The sphere is far smaller than the wavelength, and a value for a range is a mean over photon energy.", "These are the figures of the magnetic order that is given, and can change much with that order. The plasma energy and colour can be far off if the moments are false.", "The lowest plasmon is taken as the first energy at which ε₁ rises through zero with an ε₂ under 2, or under 5 if that zero is sharp. The strongest peak of energy loss can lie far higher. Over 8 eV ε₁ often grazes zero, so the plasmon can be many eV wide, and another zero could have counted. Its energy hasn't been tested against measurement."], "caution": "The crystal's structure or ground state is in some doubt; see the notes after the results.", "values": {"unscreened_plasma_energy_of_free_electrons_eV": 1.96, "least_unscreened_plasma_energy_over_polarisations_eV": 1.72, "polarisation_of_plasmon_and_onset": "across c", "lowest_plasmon_eV": 18.75, "interband_onset_eV": null, "reflectance_percent": {"450 nm": 58, "550 nm": 68, "633 nm": 70, "650 nm": 70}, "permittivity_at_633_nm": {"ε1": -15, "ε2": 27}, "interband_ε2": {"0.5 eV": 27, "0.75 eV": 55, "1 eV": 83, "1.25 eV": 68, "1.5 eV": 49, "2 eV": 25, "3 eV": 8.5, "5 eV": 8.4}, "plasmonic_quality_−ε1/ε2_at_633_nm": 0.55, "colour_CIELAB": {"L*": 86, "a*": -2, "b*": 8, "C*": 9}, "sunlight_absorbed_by_an_opaque_piece_percent": 34, "daylight_through_a_10_nm_film_percent": 21, "width_of_hyperbolic_range_eV": 0.0, "absorption_of_a_small_sphere_in_water_um2_per_um3": {"400 to 700 nm": 19, "700 to 1350 nm": 2.5}, "mean_interband_ε2_from_800_to_2500_nm": 61}, "structure": {"cell": {"a": 3.554, "c": 10.562}, "sites": [["Ni", "1a", 0, 0, 0], ["Ni", "2e", 0, 0.5, 0.5], ["Ni", "2g", 0, 0, 0.3412], ["Ni", "4i", 0, 0.5, 0.1837], ["Sn", "1c", 0.5, 0.5, 0], ["Si", "2h", 0.5, 0.5, 0.3399]], "relaxed_in": "r²SCAN", "starting_structure": "a calculated one from the Alexandria database"}, "ground_state": {"method": "r²SCAN", "program": "dft", "energy_above_hull_meV_per_atom": 16, "magnetic_order": "ferromagnetic", "kind_of_order_is_decided_in_this_method": false}, "notes_on_the_results": {"notes": ["The free electrons' plasma energy is 1.96 eV (2.1 across c and 1.7 along c). The plasmon is given for light polarised across c, where the crystal conducts best. That polarisation's ε₁ first rises through zero at 0.23 eV, but with an ε₂ of 50 that is too damped to count as a plasmon. The lowest zero that is sharp, or has little loss, is the plasmon at 18.75 eV.", "Up to 8 eV, the mean ε₂ of the transitions between bands has local peaks of 83 at 1.0 eV and 9.7 at 4.4 eV. For light polarised across c, the ε₂ of the transitions between bands is already over 1 at 0.3 eV, the lowest energy that is looked at, so no onset is given. A clear window, in which it stays under 1 just above the plasmon, is looked for only where the plasmon lies under 5 eV.", "Between 0.5 and 5 eV, a small sphere of it in water absorbs with its most prominent peak at 3.68 eV, where its cross-section for each volume is 44 μm² per μm³ and ε is −0.22 + 7.0i for the polarisation that absorbs most. The sphere's plasmon needs ε₁ near −3.5 and a small ε₂.", "From 5.94 eV to 6.13 eV, ε₁ is negative for one polarisation and positive for another, and that is the widest of several such stretches. But to count as hyperbolic it has to be larger in size than ε₂ in both, and no such range is 0.05 eV wide. Within that stretch it comes nearest at 6.06 eV, where ε is 0.25 + 8.2i across c and −0.24 + 8.3i along c.", "The remaining notes are on the crystal's structure and ground state.", "The magnetic order is undecided, since the lowest states are too close to rank with confidence. DFT often gives a metal weak moments that the real one lacks, so this one's may not be real."]}, "run_times": {"this_property": ["r²SCAN single point with independent-particle optics (12 atoms, 726 k-points, 363-point k-mesh for the optics, 186 bands, k·p interpolation between the k-points, spin-polarised): 88 s on 16 vCPUs (AMD EPYC)."]}}